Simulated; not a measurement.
{"series": "Added H atoms in amorphous Sn–Zn oxide (Sn:Zn = 1:1)", "what_changes": "the site", "about": "These values are gathered from the members' own records, and the series may have further members that aren't given here. A pair of members is compared in the methods that have both. The methods disagree on it if two put it in opposite orders, each by more than any stated margin, and it's otherwise too close to tell if one is within that margin. Signs are counted likewise. A percentage is null where the mean size is within the margin. Agreement between methods doesn't show that they're right.", "quantities": [{"quantity": "the level (+1/−1) from the conduction edge, in eV"}, {"quantity": "the level (+1/−1) from the conduction edge once each charge has made the most downhill of its lowest few hops, if any, in eV"}, {"quantity": "the formation energy at charge +1, in eV"}, {"quantity": "the formation energy at charge −1, in eV"}, {"quantity": "the level (+1/−1) from the conduction edge with H⁻ alone at −1, in eV"}, {"quantity": "the formation energy at charge −1 with H⁻ alone, in eV"}, {"quantity": "the energy at charge −1 of the hydroxyl beside trapped electrons, over H⁻'s, in eV"}, {"quantity": "the barrier of the lowest hop found at charge +1 (the proton moves to another O), in eV", "methods_and_checks": ["Plane-wave PAW DFT, in periodic amorphous cells of 52 to 72 metal atoms that a learned potential quenched and r²SCAN relaxed. r²SCAN found the structures, and the hybrids are single points there. DD-PBE0 has 1/ε∞ of exact exchange, and HISS is a double range-separated hybrid. \"HSE06, relaxed\" is no single point, but has each structure converged again in HSE06. At each charge DFT relaxed starting structures about the site, and for a full shell that stayed there a learned potential proposed more. The lowest form at the site was taken, which needn't be the lowest in the cell. Where hops were searched, it then settled, step by step, into any lower minimum that it reaches with its electrons kept, either over less than 0.2 eV or, if that minimum is no hop away, by a way no higher than its lowest hop. Values are for the settled form unless they say otherwise. H was searched throughout one sphere, of radius 3.5 Å about an O, so its forms lie at different places. At +1 it's a hydroxyl. At −1 it was searched as H⁻ on metal, and separately as a hydroxyl beside two electrons that metals trap within 4.2 Å of the H, and a level takes the lower of those in each method unless it says otherwise. That second search mostly began by drawing two metals together as the O between them made way, or by making room for a lone pair on any Sn, Sb or Ge. It had no learned potential, hops or settling, so how fast its form arises is unknown, and charge 0 wasn't started from it. A hop moves an O or H by over 1.5 Å to another site, or changes what an H is bonded to. It keeps any trapped electrons at every minimum and saddle on its way, and in r²SCAN has a barrier back of at least 0.15 eV. Its barrier is r²SCAN's highest saddle over the start, with no zero-point energy or correction for images. Where it has several, those within 0.1 eV of that one were tested too, and some lower ones, as where its prefactor is large. Its rate adds the waiting time over any of them that lengthens the wait by a quarter or more in some method. An untested one may still be the slowest. A rate is along that one way, and counts no time in any minimum but the start. A hop's end may fall further. A single hop may be undone, so these aren't the activation energies of diffusion. A hop is a site's lowest of its sort in r²SCAN, even where the defect would sooner ionise. A site has no value where none of that sort was converged, and may have none where its search suggests a lower one, so those that have one needn't be typical. Nor has it one in a method in which the hop is shallow, with a filled level at its start or a counted saddle over the conduction edge or within 0.3 eV of it. A random sample of defects was repeated, across some tens of amorphous oxides of In or Sn with various other cations. Against the RPA at the same structures, 227 barriers differed by 14% of their mean in r²SCAN, 8% in HSE06, 7% in DD-PBE0 and 18% in HISS (root mean squares). On average r²SCAN's were 7% lower, and HISS's 7% higher. The following tests are of the same methods in amorphous In–Ga–Zn oxides, and not in this film. Converged again in cells eight times as large, in r²SCAN at the lower cutoff, 61 barriers moved by 0.10 eV (root mean square; 12% of their mean), and most where the defect rearranges the film widely. Nine more had saddles whose filled level lay over r²SCAN's conduction edge or within 0.3 eV of it, and at least four of those ionised. Even with their electrons kept at the defect, the nine fell by 25% on average (17% in HSE06 at those structures), and two by over 75%. Nothing that this method gives for defects in this film has been checked against measurements. Against six measured amorphous oxides with Sn or Mg, HSE06's gaps were on average 31% too narrow, and HISS's and DD-PBE0's 12 and 15% off (root mean squares). What follows is of the same method in oxides of In, Ga and Zn alone. We found no measurement of single hops in a film, or of H⁻'s, so only H⁺'s long-range diffusion was tested. For H⁺ in crystalline In₂O₃, HSE06's diffusivity at 450 °C was 6 times the measured one, within our bar of 30 times, but its activation energy was 44% (0.21 eV) too high, which misses our bar of 25%. In amorphous InGaZnO₄, HSE06's diffusivity (a geometric mean of eight cells) was off from four measured ones by a factor of 12 (from the logarithms' root mean square), within the bar of 30, being about 12 times too low at 100 °C and 19 times too high at 400. Its activation energy was 54% (0.44 eV) over the slope through those four, which misses the bar of 25%, and the other methods' were 46 to 68% over. The search was widened after the first comparison, in which HSE06 had a factor of 14 and 61%. The four are from one study, by way of a later paper's figure, of films rich in H whose ratio we took to be 1:1:1, and don't lie on one line: deuterium's slope up to 200 °C is 0.89 eV, and H's from 300 °C is 1.29. In crystalline ZnO, where we set no bar as measured slopes disagree, HSE06's diffusivity at 300 °C was about 85 times two measured ones, which traps may lower. Models of films' anneals and transistors' drift that were built on like calculations have missed their tests against measurements."], "members": [{"member": "cell 1, site 131", "note": "Its own metals are SnZn2.", "HSE06": 0.41, "DD-PBE0": 0.39, "HISS": 0.22}, {"member": "cell 1, site 73", "note": "Its own metals are Sn2.", "r²SCAN": 0.56, "HSE06": 0.64, "DD-PBE0": 0.66, "HISS": 0.79, "HSE06, relaxed": 0.63}, {"member": "cell 1, site 83", "note": "Its own metals are SnZn2.", "r²SCAN": 0.46, "DD-PBE0": 0.56, "HISS": 0.75, "HSE06, relaxed": 0.55}, {"member": "cell 2, site 108", "note": "Its own metals are SnZn2.", "r²SCAN": 1.03, "HSE06": 1.07, "DD-PBE0": 1.07, "HISS": 1.1, "HSE06, relaxed": 1.06}, {"member": "cell 2, site 120", "note": "Its own metals are SnZn2.", "r²SCAN": 0.77, "DD-PBE0": 0.75, "HISS": 0.85}, {"member": "cell 2, site 137", "note": "Its own metals are SnZn2.", "r²SCAN": 0.34, "HSE06": 0.35, "DD-PBE0": 0.36, "HISS": 0.42, "HSE06, relaxed": 0.35}, {"member": "cell 3, site 106", "note": "Its own metals are SnZn2.", "r²SCAN": 0.58, "HSE06": 0.64, "DD-PBE0": 0.66, "HISS": 0.8, "HSE06, relaxed": 0.64}, {"member": "cell 3, site 87", "note": "Its own metals are Sn2.", "r²SCAN": 0.86, "HSE06": 0.98, "DD-PBE0": 0.99, "HISS": 1.13, "HSE06, relaxed": 0.98}, {"member": "cell 3, site 98", "note": "Its own metals are Sn2.", "r²SCAN": 0.38, "HSE06": 0.38, "HISS": 0.34}, {"member": "cell 4, site 118", "note": "Its own metals are SnZn.", "r²SCAN": 0.65, "HSE06": 0.69, "DD-PBE0": 0.69, "HISS": 0.79}, {"member": "cell 4, site 140", "note": "Its own metals are Sn2.", "r²SCAN": 0.4, "HSE06": 0.46, "DD-PBE0": 0.46, "HISS": 0.56, "HSE06, relaxed": 0.47}, {"member": "cell 4, site 94", "note": "Its own metals are SnZn2.", "r²SCAN": 0.68, "HSE06": 0.77, "DD-PBE0": 0.79, "HISS": 0.92, "HSE06, relaxed": 0.76}, {"member": "cell 5, site 109", "note": "Its own metals are SnZn2.", "r²SCAN": 0.27, "HSE06": 0.34, "DD-PBE0": 0.36, "HISS": 0.49, "HSE06, relaxed": 0.34}, {"member": "cell 5, site 131", "note": "Its own metals are SnZn.", "r²SCAN": 0.83, "HSE06": 0.88, "DD-PBE0": 0.89, "HSE06, relaxed": 0.88}, {"member": "cell 5, site 96", "note": "Its own metals are Zn3.", "r²SCAN": 0.71, "HSE06": 0.8, "DD-PBE0": 0.82, "HISS": 1.01, "HSE06, relaxed": 0.81}, {"member": "cell 6, site 138", "note": "Its own metals are SnZn.", "r²SCAN": 0.52, "DD-PBE0": 0.55, "HISS": 0.57, "HSE06, relaxed": 0.55}, {"member": "cell 6, site 63", "note": "Its own metals are Sn2.", "r²SCAN": 0.55, "DD-PBE0": 0.55, "HSE06, relaxed": 0.55}, {"member": "cell 6, site 91", "note": "Its own metals are Zn3.", "r²SCAN": 0.94, "HSE06": 1.07, "DD-PBE0": 1.09, "HISS": 1.24, "HSE06, relaxed": 1.07}]}, {"quantity": "the barrier of the lowest hop found at charge −1 (H moves among the metals), in eV", "methods_and_checks": ["Plane-wave PAW DFT, in periodic amorphous cells of 52 to 72 metal atoms that a learned potential quenched and r²SCAN relaxed. r²SCAN found the structures, and the hybrids are single points there. DD-PBE0 has 1/ε∞ of exact exchange, and HISS is a double range-separated hybrid. \"HSE06, relaxed\" is no single point, but has each structure converged again in HSE06. At each charge DFT relaxed starting structures about the site, and for a full shell that stayed there a learned potential proposed more. The lowest form at the site was taken, which needn't be the lowest in the cell. Where hops were searched, it then settled, step by step, into any lower minimum that it reaches with its electrons kept, either over less than 0.2 eV or, if that minimum is no hop away, by a way no higher than its lowest hop. Values are for the settled form unless they say otherwise. H was searched throughout one sphere, of radius 3.5 Å about an O, so its forms lie at different places. At +1 it's a hydroxyl. At −1 it was searched as H⁻ on metal, and separately as a hydroxyl beside two electrons that metals trap within 4.2 Å of the H, and a level takes the lower of those in each method unless it says otherwise. That second search mostly began by drawing two metals together as the O between them made way, or by making room for a lone pair on any Sn, Sb or Ge. It had no learned potential, hops or settling, so how fast its form arises is unknown, and charge 0 wasn't started from it. A hop moves an O or H by over 1.5 Å to another site, or changes what an H is bonded to. It keeps any trapped electrons at every minimum and saddle on its way, and in r²SCAN has a barrier back of at least 0.15 eV. Its barrier is r²SCAN's highest saddle over the start, with no zero-point energy or correction for images. Where it has several, those within 0.1 eV of that one were tested too, and some lower ones, as where its prefactor is large. Its rate adds the waiting time over any of them that lengthens the wait by a quarter or more in some method. An untested one may still be the slowest. A rate is along that one way, and counts no time in any minimum but the start. A hop's end may fall further. A single hop may be undone, so these aren't the activation energies of diffusion. A hop is a site's lowest of its sort in r²SCAN, even where the defect would sooner ionise. A site has no value where none of that sort was converged, and may have none where its search suggests a lower one, so those that have one needn't be typical. Nor has it one in a method in which the hop is shallow, with a filled level at its start or a counted saddle over the conduction edge or within 0.3 eV of it. A random sample of defects was repeated, across some tens of amorphous oxides of In or Sn with various other cations. Against the RPA at the same structures, 227 barriers differed by 14% of their mean in r²SCAN, 8% in HSE06, 7% in DD-PBE0 and 18% in HISS (root mean squares). On average r²SCAN's were 7% lower, and HISS's 7% higher. The following tests are of the same methods in amorphous In–Ga–Zn oxides, and not in this film. Converged again in cells eight times as large, in r²SCAN at the lower cutoff, 61 barriers moved by 0.10 eV (root mean square; 12% of their mean), and most where the defect rearranges the film widely. Nine more had saddles whose filled level lay over r²SCAN's conduction edge or within 0.3 eV of it, and at least four of those ionised. Even with their electrons kept at the defect, the nine fell by 25% on average (17% in HSE06 at those structures), and two by over 75%. Nothing that this method gives for defects in this film has been checked against measurements. Against six measured amorphous oxides with Sn or Mg, HSE06's gaps were on average 31% too narrow, and HISS's and DD-PBE0's 12 and 15% off (root mean squares). What follows is of the same method in oxides of In, Ga and Zn alone. We found no measurement of single hops in a film, or of H⁻'s, so only H⁺'s long-range diffusion was tested. For H⁺ in crystalline In₂O₃, HSE06's diffusivity at 450 °C was 6 times the measured one, within our bar of 30 times, but its activation energy was 44% (0.21 eV) too high, which misses our bar of 25%. In amorphous InGaZnO₄, HSE06's diffusivity (a geometric mean of eight cells) was off from four measured ones by a factor of 12 (from the logarithms' root mean square), within the bar of 30, being about 12 times too low at 100 °C and 19 times too high at 400. Its activation energy was 54% (0.44 eV) over the slope through those four, which misses the bar of 25%, and the other methods' were 46 to 68% over. The search was widened after the first comparison, in which HSE06 had a factor of 14 and 61%. The four are from one study, by way of a later paper's figure, of films rich in H whose ratio we took to be 1:1:1, and don't lie on one line: deuterium's slope up to 200 °C is 0.89 eV, and H's from 300 °C is 1.29. In crystalline ZnO, where we set no bar as measured slopes disagree, HSE06's diffusivity at 300 °C was about 85 times two measured ones, which traps may lower. Models of films' anneals and transistors' drift that were built on like calculations have missed their tests against measurements."], "members": [{"member": "cell 1, site 131", "note": "Its own metals are SnZn. In r²SCAN it would probably ionise first.", "r²SCAN": 1.5, "HSE06": 1.56, "DD-PBE0": 1.57, "HISS": 1.65, "HSE06, relaxed": 1.55}, {"member": "cell 1, site 73", "note": "Its own metals are Sn.", "r²SCAN": 1.86, "HSE06": 2.01, "DD-PBE0": 2.03, "HISS": 2.26, "HSE06, relaxed": 2.0}, {"member": "cell 1, site 83", "note": "Its own metals are SnZn.", "r²SCAN": 0.71, "HSE06": 0.81, "DD-PBE0": 0.81, "HISS": 0.92, "HSE06, relaxed": 0.8}, {"member": "cell 2, site 108", "note": "Its own metals are Zn2.", "r²SCAN": 0.7, "HSE06": 0.65, "DD-PBE0": 0.66, "HISS": 0.65, "HSE06, relaxed": 0.66}, {"member": "cell 2, site 120", "note": "Its own metals are Sn. In r²SCAN it would probably ionise first.", "r²SCAN": 1.67, "HSE06": 1.67, "DD-PBE0": 1.68, "HISS": 1.82, "HSE06, relaxed": 1.66}, {"member": "cell 2, site 137", "note": "Its own metals are SnZn.", "r²SCAN": 0.82, "HSE06": 0.8, "DD-PBE0": 0.8, "HISS": 0.84, "HSE06, relaxed": 0.78}, {"member": "cell 3, site 106", "note": "Its own metals are Zn2.", "r²SCAN": 0.86, "HSE06": 0.8, "DD-PBE0": 0.81, "HISS": 0.86, "HSE06, relaxed": 0.8}, {"member": "cell 3, site 87", "note": "Its own metals are SnZn. In r²SCAN it would probably ionise first.", "HSE06": 1.15, "DD-PBE0": 1.16, "HISS": 1.31, "HSE06, relaxed": 1.14}, {"member": "cell 4, site 118", "note": "Its own metals are SnZn. In r²SCAN it would probably ionise first.", "HSE06": 1.45, "DD-PBE0": 1.47, "HISS": 1.73, "HSE06, relaxed": 1.45}, {"member": "cell 4, site 140", "note": "Its own metals are SnZn. In r²SCAN it would probably ionise first.", "r²SCAN": 0.46, "HSE06": 0.67, "DD-PBE0": 0.69, "HISS": 0.89, "HSE06, relaxed": 0.66}, {"member": "cell 4, site 94", "note": "Its own metals are Zn2.", "r²SCAN": 0.35, "HSE06": 0.36, "DD-PBE0": 0.36, "HISS": 0.4, "HSE06, relaxed": 0.35}, {"member": "cell 5, site 109", "note": "Its own metals are Sn. In r²SCAN it would probably ionise first.", "r²SCAN": 0.87, "HSE06": 0.92, "DD-PBE0": 0.93, "HISS": 0.99, "HSE06, relaxed": 0.91}, {"member": "cell 5, site 131", "note": "Its own metals are SnZn.", "r²SCAN": 0.59, "HSE06": 0.63, "DD-PBE0": 0.63, "HISS": 0.67, "HSE06, relaxed": 0.62}, {"member": "cell 5, site 96", "note": "Its own metals are Zn2.", "HSE06": 0.65, "DD-PBE0": 0.66, "HISS": 0.79, "HSE06, relaxed": 0.65}, {"member": "cell 6, site 138", "note": "Its own metals are Zn2.", "r²SCAN": 1.17, "HSE06": 1.2, "DD-PBE0": 1.21, "HISS": 1.34, "HSE06, relaxed": 1.2}, {"member": "cell 6, site 91", "note": "Its own metals are Sn. In r²SCAN it would probably ionise first.", "r²SCAN": 0.65, "HSE06": 0.77, "DD-PBE0": 0.79, "HISS": 0.98, "HSE06, relaxed": 0.76}]}, {"quantity": "the barrier of the lowest hop found at charge −1 (from H on metal to a hydroxyl), in eV", "methods_and_checks": ["Plane-wave PAW DFT, in periodic amorphous cells of 52 to 72 metal atoms that a learned potential quenched and r²SCAN relaxed. r²SCAN found the structures, and the hybrids are single points there. DD-PBE0 has 1/ε∞ of exact exchange, and HISS is a double range-separated hybrid. \"HSE06, relaxed\" is no single point, but has each structure converged again in HSE06. At each charge DFT relaxed starting structures about the site, and for a full shell that stayed there a learned potential proposed more. The lowest form at the site was taken, which needn't be the lowest in the cell. Where hops were searched, it then settled, step by step, into any lower minimum that it reaches with its electrons kept, either over less than 0.2 eV or, if that minimum is no hop away, by a way no higher than its lowest hop. Values are for the settled form unless they say otherwise. H was searched throughout one sphere, of radius 3.5 Å about an O, so its forms lie at different places. At +1 it's a hydroxyl. At −1 it was searched as H⁻ on metal, and separately as a hydroxyl beside two electrons that metals trap within 4.2 Å of the H, and a level takes the lower of those in each method unless it says otherwise. That second search mostly began by drawing two metals together as the O between them made way, or by making room for a lone pair on any Sn, Sb or Ge. It had no learned potential, hops or settling, so how fast its form arises is unknown, and charge 0 wasn't started from it. A hop moves an O or H by over 1.5 Å to another site, or changes what an H is bonded to. It keeps any trapped electrons at every minimum and saddle on its way, and in r²SCAN has a barrier back of at least 0.15 eV. Its barrier is r²SCAN's highest saddle over the start, with no zero-point energy or correction for images. Where it has several, those within 0.1 eV of that one were tested too, and some lower ones, as where its prefactor is large. Its rate adds the waiting time over any of them that lengthens the wait by a quarter or more in some method. An untested one may still be the slowest. A rate is along that one way, and counts no time in any minimum but the start. A hop's end may fall further. A single hop may be undone, so these aren't the activation energies of diffusion. A hop is a site's lowest of its sort in r²SCAN, even where the defect would sooner ionise. A site has no value where none of that sort was converged, and may have none where its search suggests a lower one, so those that have one needn't be typical. Nor has it one in a method in which the hop is shallow, with a filled level at its start or a counted saddle over the conduction edge or within 0.3 eV of it. A random sample of defects was repeated, across some tens of amorphous oxides of In or Sn with various other cations. Against the RPA at the same structures, 227 barriers differed by 14% of their mean in r²SCAN, 8% in HSE06, 7% in DD-PBE0 and 18% in HISS (root mean squares). On average r²SCAN's were 7% lower, and HISS's 7% higher. The following tests are of the same methods in amorphous In–Ga–Zn oxides, and not in this film. Converged again in cells eight times as large, in r²SCAN at the lower cutoff, 61 barriers moved by 0.10 eV (root mean square; 12% of their mean), and most where the defect rearranges the film widely. Nine more had saddles whose filled level lay over r²SCAN's conduction edge or within 0.3 eV of it, and at least four of those ionised. Even with their electrons kept at the defect, the nine fell by 25% on average (17% in HSE06 at those structures), and two by over 75%. Nothing that this method gives for defects in this film has been checked against measurements. Against six measured amorphous oxides with Sn or Mg, HSE06's gaps were on average 31% too narrow, and HISS's and DD-PBE0's 12 and 15% off (root mean squares). What follows is of the same method in oxides of In, Ga and Zn alone. We found no measurement of single hops in a film, or of H⁻'s, so only H⁺'s long-range diffusion was tested. For H⁺ in crystalline In₂O₃, HSE06's diffusivity at 450 °C was 6 times the measured one, within our bar of 30 times, but its activation energy was 44% (0.21 eV) too high, which misses our bar of 25%. In amorphous InGaZnO₄, HSE06's diffusivity (a geometric mean of eight cells) was off from four measured ones by a factor of 12 (from the logarithms' root mean square), within the bar of 30, being about 12 times too low at 100 °C and 19 times too high at 400. Its activation energy was 54% (0.44 eV) over the slope through those four, which misses the bar of 25%, and the other methods' were 46 to 68% over. The search was widened after the first comparison, in which HSE06 had a factor of 14 and 61%. The four are from one study, by way of a later paper's figure, of films rich in H whose ratio we took to be 1:1:1, and don't lie on one line: deuterium's slope up to 200 °C is 0.89 eV, and H's from 300 °C is 1.29. In crystalline ZnO, where we set no bar as measured slopes disagree, HSE06's diffusivity at 300 °C was about 85 times two measured ones, which traps may lower. Models of films' anneals and transistors' drift that were built on like calculations have missed their tests against measurements."], "members": [{"member": "cell 1, site 73", "note": "Its own metals are Sn.", "r²SCAN": 0.3, "HSE06": 0.35, "HISS": 0.49, "HSE06, relaxed": 0.35}, {"member": "cell 2, site 120", "note": "Its own metals are Sn. In r²SCAN it would probably ionise first.", "r²SCAN": 0.98, "HSE06": 0.91, "DD-PBE0": 0.92, "HISS": 0.95, "HSE06, relaxed": 0.9}, {"member": "cell 4, site 140", "note": "Its own metals are SnZn. In r²SCAN it would probably ionise first.", "HSE06": 0.93, "DD-PBE0": 0.93, "HISS": 0.98, "HSE06, relaxed": 0.92}, {"member": "cell 5, site 109", "note": "Its own metals are Sn. In r²SCAN it would probably ionise first.", "DD-PBE0": 0.98, "HISS": 1.11, "HSE06, relaxed": 0.95}, {"member": "cell 5, site 131", "note": "Its own metals are SnZn.", "r²SCAN": 0.65, "HSE06": 0.77, "DD-PBE0": 0.81, "HISS": 1.09, "HSE06, relaxed": 0.76}]}]}